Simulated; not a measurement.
{"formula": "Ba2V3F12", "space_group": "P-1", "property": "refractive index and optical absorption", "method": {"name": "r²SCAN+U by independent particles, moved to HSE06's gap, without excitons, local fields, phonons or spin–orbit coupling", "program": "dft"}, "notes": ["Those differ slightly, which adds to the error of any difference between the runs, and can by itself fail a check.", "HSE06 can hold up moments and open a false gap in a compound that is really a metal, as many with one d electron or a mixed valence are.", "Coordinates of k are in the reciprocal axes of the conventional cell.", "The remaining notes are on the crystal's structure and ground state.", "In our tests on five chlorides and bromides, the gap in r²SCAN with a U was up to 1.5 eV too narrow. We have tested no fluoride, whose gap may be several eV too narrow.", "r²SCAN+U can choose the wrong magnetic order, or give one to a crystal that really has none."], "caution": "Some of these results are doubtful; see the notes after them.", "values": {"refractive_index_at_589_nm": null, "onset_of_direct_absorption_at_1_per_μm_eV": null}, "structure": {"cell": {"a": 5.351, "b": 6.964, "c": 7.545, "alpha": 63.71, "beta": 69.87, "gamma": 73.81}, "sites": [["Ba", "2i", 0.2088, 0.2938, 0.2597], ["V", "1a", 0, 0, 0], ["V", "2i", 0.441, 0.7218, 0.3348], ["F", "2i", 0.0252, 0.7162, 0.012], ["F", "2i", 0.0943, 0.8849, 0.2576], ["F", "2i", 0.2502, 0.4643, 0.5417], ["F", "2i", 0.3051, 0.8495, 0.5419], ["F", "2i", 0.3869, 0.0118, 0.8483], ["F", "2i", 0.4774, 0.4125, 0.862]], "relaxed_in": "r²SCAN+U (U = 1 eV on V)", "starting_structure": "a guess, made by putting other elements into another crystal's structure, and relaxing or resizing it with learned potentials"}, "ground_state": {"method": "r²SCAN+U", "program": "dft", "energy_above_hull_meV_per_atom": 10, "magnetic_order": "ferromagnetic", "kind_of_order_is_decided_in_this_method": false}, "notes_on_the_results": {"notes": ["The unshifted direct gap is under 0.15 eV. The dipoles grow as one over that gap, and a shift doesn't shrink them, so the absorption near the edge can be far too high. So none of the figures in these notes is given as a value.", "Optical spectrum by independent particles, in the DFT code with r²SCAN+U, without excitons, local fields, phonons or spin–orbit coupling. Every transition is moved up by 0.42 eV, which makes the least direct gap 0.56 eV, as in HSE06. That is also its band gap.", "The transition across r²SCAN+U's least direct gap, at a point near k = (0.32, 0.02, −0.31), is weak: its Kane energy 2|p|²/m is 0.01 eV, as a mean over polarisations. No transition at that point up to 3.0 eV higher has a mean Kane energy of 1 eV. But absorption is strong just above that gap, from transitions at other k-points, so this one doesn't describe the edge, which is given no Kane energy.", "Averaged over polarisations, absorption reaches 1 per μm (10⁴ cm⁻¹) at 0.56 eV, which is at the band gap of 0.56 eV, and 10 per μm at 0.57 eV. At 589 nm (2.10 eV) it is 0.46 per μm.", "Some polarisation reaches 1 per μm at 0.56 eV, and at 0.75 eV all of them do, a spread of 0.19 eV. The first polarisation lies at 60° from b and the last at 42° from b, 62° apart.", "Up to 8 eV, the mean ε₂ has peaks of 0.45 at 1.7 eV, 0.41 at 5.6 eV and 0.55 at 7.7 eV.", "With the ions held, the mean permittivity is 5.21 in the static limit, for a long-wave index of 2.28 and a birefringence of 1.552. At 589 nm the mean refractive index is 1.48 (1.21 at 52° from c, 1.57 at 34° from a and 1.63 at 37° from b), with a birefringence of 0.411. That photon's energy lies above the direct gap, so the index there is the real part of a complex one, and can change fast with the wavelength. The mean index doesn't rise from 656 nm to 486, where it is 1.61 and 1.56, so it has no Abbe number.", "Sunlight (AM1.5G) offers 64.4 mA/cm² above the band gap of 0.56 eV, of which a film 500 nm thick on a mirror, with no reflection at its front, absorbs 27.5. With only the radiative loss of a perfect absorber with that gap, the film's efficiency would be 6.9%.", "The shift exceeds the gap that it corrects, so the strength of the absorption near the edge is uncertain. In a magnet one shift for all transitions is crude, and those within an ion's own shell, which colour many such crystals, are missing.", "The remaining notes are on the crystal's structure and ground state.", "The magnetic order is undecided, since the lowest states are too close to rank with confidence."], "on_the_method": {"known_error": "Our tests don't cover a spectrum that fails its checks."}}, "run_times": {"this_property": ["HSE06 single point with band energies, 2 runs (17 atoms, 36 k-points, spin-polarised): 94 s (bands at 9 k-points) and 98 s (bands at 7 k-points) on 16 vCPUs (AMD EPYC).", "PBEsol+U single point, 2 runs (17 atoms, 12 k-points, spin-polarised): 11 to 12 s each on 4 vCPUs (AMD EPYC).", "PBEsol+U search for the lowest filling of the orbitals (17 atoms, 12 k-points, spin-polarised, light settings): 55 s on 4 vCPUs (AMD EPYC).", "HSE06 single point with band energies (17 atoms, 36 k-points, bands at 9 k-points, spin-polarised): 8.3 min on 16 vCPUs (AMD EPYC).", "r²SCAN+U single point with independent-particle optics, 2 runs (17 atoms, 210 k-points, spin-polarised): 86 s (1 k-point for the optics, 45 empty bands) and 25 min (76 empty bands) on 16 vCPUs (AMD EPYC).", "Together these used 10 vCPU-hours."]}}